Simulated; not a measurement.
{"formula": "USCl9", "space_group": "P2_12_12_1", "property": "electric field gradients and quadrupole couplings", "method": {"name": "r²SCAN+rVV10", "program": "dft", "known_error": "In our tests on 74 crystals, none a known magnet or with a U, 83 quadrupole couplings lay typically 10% from the measured ones, but small ones can be far off, and in four salts with nearly degenerate d orbitals Fe's Mössbauer splittings were mostly 1.6 to 3 times too large."}, "notes": ["The gradients are for atoms at rest. Vzz is the tensor's principal value of largest size. A coupling is the size of eQVzz/h, for the isotope's tabulated quadrupole moment Q (Stone, IAEA, INDC(NDS)-0833, 2021). A site's number counts its element's sites in the structure's order.", "Spin–orbit coupling is left out, which can move the gradients at and beside U. In our tests it moved some heavy elements' by next to nothing, and Bi's in Bi₂Se₃ by over half.", "The gradients are those of the magnetic state, whose order, uneven filling of the orbitals or slight distortion can give a site a gradient or an asymmetry that the structure's symmetry forbids. Where it makes a site's atoms differ, the largest is given. An NQR line leaves out the hyperfine field of that order, which would split it.", "The remaining notes are on the crystal's structure and ground state.", "A partly filled 5f shell has several states in r²SCAN, and a calculation can end in one that is up to 0.1 eV per atom above the lowest, with another gap and another ranking of the magnetic orders. In our tests against measurement, r²SCAN bound uranium's fluorides and chlorides too strongly, by 0.06 to 0.24 eV per atom, and most at its highest valences.", "The ground state's moments on uranium are the spins alone, without the orbital moments that spin–orbit coupling brings. The real moments on uranium, and their order, may be quite different, or they may vanish.", "r²SCAN puts the filled 5f levels of uranium too high and the empty ones too low, so the real gap may be much wider than r²SCAN's, as it was by 1.5 to 2 eV in our tests of three dioxides.", "With spin–orbit coupling a gap in r²SCAN+rVV10 is usually too narrow, so it needn't be nearer the real one than the gap without.", "r²SCAN+rVV10 can choose the wrong magnetic order, or give one to a crystal that really has none."], "caution": "The crystal's structure or ground state is in some doubt; see the notes after the results.", "structure": {"cell": {"a": 10.474, "b": 10.515, "c": 11.207}, "sites": [["U", "4a", 0.0264, 0.0763, 0.014], ["S", "4a", 0.0721, 0.5473, 0.9148], ["Cl", "4a", 0.0226, 0.7762, 0.6039], ["Cl", "4a", 0.0737, 0.5343, 0.0925], ["Cl", "4a", 0.0693, 0.8767, 0.1333], ["Cl", "4a", 0.0941, 0.451, 0.6436], ["Cl", "4a", 0.104, 0.1098, 0.6204], ["Cl", "4a", 0.1412, 0.2038, 0.1684], ["Cl", "4a", 0.1809, 0.609, 0.3715], ["Cl", "4a", 0.1787, 0.7013, 0.883], ["Cl", "4a", 0.2291, 0.0422, 0.8982]], "relaxed_in": "r²SCAN+rVV10", "starting_structure": "a measured one from the Crystallography Open Database"}, "values": {"sites": {"U": {"Vzz_1e21_V_per_m2": null}, "S": {"Vzz_1e21_V_per_m2": -16.0, "asymmetry": 0.0, "isotope": "33S", "quadrupole_coupling_size_MHz": 26.9, "highest_NQR_line_MHz": 13.4}, "Cl1": {"Vzz_1e21_V_per_m2": 5.88, "asymmetry": 0.39, "Vzz_axis": "at 13° to its shortest bond (to U)", "isotope": "35Cl", "quadrupole_coupling_size_MHz": 11.6, "highest_NQR_line_MHz": 5.95}, "Cl2": {"Vzz_1e21_V_per_m2": 40.3, "asymmetry": 0.05, "Vzz_axis": "towards a neighbouring S", "isotope": "35Cl", "quadrupole_coupling_size_MHz": 79.5, "highest_NQR_line_MHz": 39.8}, "Cl3": {"Vzz_1e21_V_per_m2": 4.3, "asymmetry": 0.26, "Vzz_axis": "towards a neighbouring U", "isotope": "35Cl", "quadrupole_coupling_size_MHz": 8.5, "highest_NQR_line_MHz": 4.3}, "Cl4": {"Vzz_1e21_V_per_m2": 4.58, "asymmetry": 0.6, "Vzz_axis": "towards a neighbouring U", "isotope": "35Cl", "quadrupole_coupling_size_MHz": 9.06, "highest_NQR_line_MHz": 4.79}, "Cl5": {"Vzz_1e21_V_per_m2": 40.2, "asymmetry": 0.03, "Vzz_axis": "towards a neighbouring S", "isotope": "35Cl", "quadrupole_coupling_size_MHz": 79.3, "highest_NQR_line_MHz": 39.7}, "Cl6": {"Vzz_1e21_V_per_m2": 4.86, "asymmetry": 0.16, "Vzz_axis": "towards a neighbouring U", "isotope": "35Cl", "quadrupole_coupling_size_MHz": 9.6, "highest_NQR_line_MHz": 4.82}, "Cl7": {"Vzz_1e21_V_per_m2": 4.83, "asymmetry": 0.47, "Vzz_axis": "at 13° to its shortest bond (to U)", "isotope": "35Cl", "quadrupole_coupling_size_MHz": 9.54, "highest_NQR_line_MHz": 4.94}, "Cl8": {"Vzz_1e21_V_per_m2": 39.8, "asymmetry": 0.06, "Vzz_axis": "towards a neighbouring S", "isotope": "35Cl", "quadrupole_coupling_size_MHz": 78.7, "highest_NQR_line_MHz": 39.4}, "Cl9": {"Vzz_1e21_V_per_m2": 4.74, "asymmetry": 0.15, "Vzz_axis": "towards a neighbouring U", "isotope": "35Cl", "quadrupole_coupling_size_MHz": 9.36, "highest_NQR_line_MHz": 4.7}}}, "ground_state": {"method": "r²SCAN+rVV10", "program": "dft", "energy_above_hull_meV_per_atom": 0, "magnetic_order": "antiferromagnetic", "kind_of_order_is_decided_in_this_method": false}, "notes_on_the_results": {"notes": ["In 10²¹ V/m², Vzz comes out as +4.05 (asymmetry 0.19) at U. That isn't given as a value, since the f shell may be partly filled, and this calculation can't be relied on for which of its orbitals are filled.", "By Löwdin's projections, Cl2's p orbital along the axis of Vzz holds 1.21 electrons, and the two across it 1.90 each on average; Cl5's p orbital along the axis of Vzz holds 1.21 electrons, and the two across it 1.90 each on average; Cl8's p orbital along the axis of Vzz holds 1.22 electrons, and the two across it 1.90 each on average. These counts move charge from anions to cations, so they compare only between sites with like neighbours, and to about 0.03 electron. In our tests such counts followed large changes of a gradient, but not always those of about 10%.", "The remaining notes are on the crystal's structure and ground state.", "The magnetic order is undecided, since the lowest states are too close to rank with confidence.", "The ground state's band edges weren't searched for again with spin–orbit coupling, so its gap with that may be too wide."]}, "run_times": {"this_property": ["r²SCAN+rVV10 single point with electric field gradients (44 atoms, 36 k-points, spin-polarised): 9.2 min on 16 vCPUs (Intel Xeon).", "r²SCAN+rVV10 single point (44 atoms, 36 k-points, spin-polarised): 11 min on 16 vCPUs (Intel Xeon).", "Together these used 5.5 vCPU-hours."]}}